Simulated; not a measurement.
{"formula": "Sr8AuZn2", "space_group": "P-1", "property": "orbital make-up of the electronic states", "method": {"name": "r²SCAN, with Löwdin's projections of the states", "program": "our DFT code", "known_error": "In our tests on 61 crystals, our DFT code and VASP agreed within 0.05 eV on a centre and 1 point on a share nine times in ten, but another choice of orbitals often changes a share by 10 to 60% of itself, and typically moves a centre by 0.1 eV, or by 0.3 for an early metal's d and 0.7 for a metal's p."}, "notes": ["Our DFT code projects the states on free atoms' orbitals, made orthogonal by Löwdin's method, and our own script averages over energy, so counts and shares are approximate.", "The values leave out spin–orbit coupling.", "The remaining notes are on the crystal's structure and ground state.", "r²SCAN can give a metal moments that are too large, or that the real one lacks, and can choose the wrong order."], "caution": "Some of these results are doubtful; see the notes after them.", "values": {"filled_shells": null, "shares_at_the_fermi_level_percent": null}, "structure": {"cell": {"a": 7.548, "b": 8.387, "c": 8.633, "alpha": 72.34, "beta": 73.71, "gamma": 77.32}, "sites": [["Sr", "2i", 0.2238, 0.6077, 0.546], ["Sr", "2i", 0.2303, 0.6398, 0.0487], ["Sr", "2i", 0.2571, 0.1263, 0.1446], ["Sr", "2i", 0.2619, 0.0752, 0.6522], ["Au", "1a", 0, 0, 0], ["Zn", "2i", 0.4472, 0.3301, 0.3096]], "relaxed_in": "r²SCAN", "starting_structure": "a calculated one from the Alexandria database"}, "ground_state": {"method": "r²SCAN", "program": "our DFT code", "energy_above_hull_meV_per_atom": 54, "magnetic_order": "antiferromagnetic"}, "notes_on_the_results": {"notes": ["A run for this analysis departs from the ground state's: a moment differs by 0.16 μB. So one of the two isn't converged, or they are in different states. For that reason its figures, which follow, don't count as the crystal's values. Filled states per atom, of the shells that this analysis covers, with their centre, and in brackets their mean energies around the 10% and the 90% mark: Au 5d, 9.9 electrons at −5.02 eV (−5.11 to −4.93); Zn 3d, 10.0 electrons at −7.36 eV (−7.41 to −7.32). Energies are from the Fermi level, and states are counted down to −12 eV, or −17 for Zn 3d. A shell may have gaps between its marks, and a little weight in a distant band can pull either one far out.", "A run for this analysis departs from the ground state's: a moment differs by 0.16 μB. So one of the two isn't converged, or they are in different states. For that reason its figures, which follow, don't count as the crystal's values. States at the Fermi level, per eV and per atom of each element: Sr 4d 0.811, Au 5d 0.019 and Zn 3d 0.003. So the states there are 68% Sr 4d and 31% in other orbitals. The d shell of Sr is wide enough to take in part of its neighbours' states, so its share can be too high. All the states, of both spins, per eV and atom: 0.861 at the Fermi level. Below it they average 0.921 over 0.3 eV and 0.612 over 1.5 eV, and above it 1.174 and 1.193. Within 1.5 eV of the Fermi level, and averaged over about 0.1 eV, that density is highest (1.35) at +0.90 eV. It is lowest (0.39) at −1.30 eV.", "The remaining notes are on the crystal's structure and ground state.", "The crystal's relaxation began in space group C2/m with 11 atoms in the primitive cell, and didn't keep that symmetry."]}, "run_times": {"this_property": ["Our DFT code, r²SCAN single point with density of states, 4 runs (22 atoms, 360-point k-mesh for the density of states, spin-polarised): from 6.2 min (75 k-points) to 16 min (224 k-points) on 32 vCPUs, summing to 41 min.", "Our DFT code, r²SCAN single point with density of states, 4 runs (22 atoms, 360-point k-mesh for the density of states, spin-polarised): from 12 min (75 k-points) to 70 min (224 k-points) on 16 vCPUs (AMD EPYC), summing to 2.7 h.", "Together these used 65 vCPU-hours.", "Of these, the runs added for the analysis of the shells (methods run: r²SCAN) used 33 vCPU-hours.", "Of these, the runs added for the analysis of the Fermi level (methods run: r²SCAN) used 32 vCPU-hours.", "A calculation may also rest on runs that weren't added for it."]}}